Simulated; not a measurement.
{"formula": "Li5TaO5", "space_group": "C2/c", "property": "Seebeck coefficient against doping and temperature", "of": {"carriers": "holes"}, "method": {"name": "Boltzmann equation at a constant relaxation time, on r²SCAN's bands with spin–orbit coupling", "program": "The DFT code and BoltzTraP2 26.3.1", "known_error": "In our only tests with gaps over 1 eV in r²SCAN, on three oxides and TiCoSb, whose gaps reach 2.2 eV, it fell short of all 14 measured coefficients, typically by a third. Our checks add no k-points between the lines that a note describes, so a value can occasionally be off by several times what they show, above all where many bands cross near an edge, as in a supercell."}, "notes": ["Each mass is that of one parabolic band with as many holes and the same conductivity or Seebeck coefficient.", "While one sign of carrier conducts, the coefficient depends on how the relaxation time changes with energy, and not on its length. The second set of values has scattering in proportion to the density of states, which in doped crystals missed measurements by more, nearly always falling short, and sometimes had the wrong sign.", "Doping only moves the Fermi level in the static crystal's bands, which is crude at 10²¹ per cm³. Phonon drag and polarons are left out, and whether the crystal can be so doped or so heated isn't calculated.", "The remaining notes are on the crystal's structure and ground state.", "In a wide-gap oxide of Ti, V, Nb, Ta, Mo or W, the gap in r²SCAN is typically 0 to 15% below the measured edge of absorption, by our tests."], "caution": "Some of these results are doubtful; see the notes after them.", "structure": {"cell": {"a": 5.664, "b": 9.209, "c": 8.971, "beta": 104.5}, "sites": [["Li", "4e", 0, 0.1703, 0.25], ["Li", "8f", 0.1243, 0.3256, 0.0601], ["Li", "8f", 0.1583, 0.1148, 0.5415], ["Ta", "4e", 0, 0.5875, 0.25], ["O", "4e", 0, 0.3855, 0.25], ["O", "8f", 0.1586, 0.3312, 0.6061], ["O", "8f", 0.1871, 0.1127, 0.0883]], "relaxed_in": "r²SCAN", "starting_structure": "a calculated one from the Materials Project"}, "values": {"net_doping_per_cm3": [1e+18, 1e+19, 1e+20, 1e+21], "seebeck_coefficient_microvolt_per_K": {"300 K": [774, 575, 377, 180], "600 K": [829, 631, 432, 234], "900 K": [860, 662, 463, 265]}, "seebeck_coefficient_with_scattering_by_density_of_states_microvolt_per_K": {"300 K": [759, 560, 362, 168], "600 K": [812, 614, 415, 216], "900 K": [841, 642, 444, 245]}, "seebeck_coefficient_by_axis_microvolt_per_K": {"best conducting": {"300 K": [780, 582, 383, 186], "600 K": [831, 633, 434, 235], "900 K": [858, 659, 461, 261]}, "second": {"300 K": [747, 548, 350, 150], "600 K": [816, 617, 419, 224], "900 K": [866, 667, 469, 274]}, "third": {"300 K": [756, 557, 360, 172], "600 K": [860, 661, 464, 272], "900 K": [918, 719, 521, 326]}}, "conductivity_over_relaxation_time_1e18_per_ohm_m_s": {"300 K": [0.0077, 0.077, 0.77, 7.4], "600 K": [0.0065, 0.065, 0.65, 6.3], "900 K": [0.0054, 0.054, 0.53, 5.2]}, "conductivity_over_relaxation_time_by_axis_1e18_per_ohm_m_s": {"best conducting": {"300 K": [0.019, 0.19, 1.9, 18], "600 K": [0.016, 0.16, 1.6, 16], "900 K": [0.013, 0.13, 1.3, 13]}, "second": {"300 K": [0.004, 0.04, 0.4, 3.5], "600 K": [0.0028, 0.028, 0.28, 2.6], "900 K": [0.0023, 0.023, 0.23, 2.2]}, "third": {"300 K": [0.00046, 0.0046, 0.045, 0.4], "600 K": [0.0004, 0.004, 0.039, 0.39], "900 K": [0.0004, 0.004, 0.04, 0.41]}}, "fermi_level_below_the_valence_band_top_eV": {"300 K": [-0.18, -0.12, -0.06, 0.01], "600 K": [-0.4, -0.28, -0.16, -0.03], "900 K": [-0.64, -0.46, -0.28, -0.1]}, "conductivity_mass_in_electron_masses": {"300 K": [3.7, 3.7, 3.7, 3.8], "600 K": [4.3, 4.3, 4.4, 4.5], "900 K": [5.3, 5.3, 5.3, 5.4]}, "seebeck_mass_in_electron_masses": {"300 K": [8.8, 8.8, 8.7, 8.0], "600 K": [6.7, 6.7, 6.7, 6.4], "900 K": [5.7, 5.7, 5.7, 5.5]}, "highest_power_factor_over_relaxation_time_1e10_W_per_m_K2_s": {"300 K": 24, "600 K": 34, "900 K": 36}, "doping_at_that_power_factor_per_cm3": {"300 K": 1e+21, "600 K": 1e+21, "900 K": 1e+21}, "seebeck_coefficient_at_that_power_factor_microvolt_per_K": {"300 K": 180, "600 K": 234, "900 K": 265}, "gap_of_these_bands_eV": 4.42}, "ground_state": {"method": "r²SCAN", "program": "dft", "energy_above_hull_meV_per_atom": 42, "magnetic_order": "none"}, "notes_on_the_results": {"notes": ["The bands have a gap of 4.42 eV, against a gap of 4.42 eV without spin–orbit coupling.", "Within 0.3 eV of their top, the valence bands have maxima at the zone-boundary point k = (0, 1, 0.5) (one valley, shared by 2 bands), at the zone-boundary point k = (0, 1, 0) (one valley, 0.10 eV lower) and at the zone-boundary point k = (0, 1, 0) (one valley, 0.15 eV lower). Here k is in the reciprocal axes of the conventional cell. Valleys with a barrier of under 15 meV between them count as one. Where two bands cross, the interpolation can make the crossing look like a valley.", "The sums count the calculated bands' states within 1.2 eV of the band edges, with BoltzTraP2's limit on the Fermi function's argument (fd._FD_XMAX) set to 60. For the second set, our script finds the mean squared velocity at each energy in bins of 0.005 meV, on up to eight randomly shifted k-meshes.", "BoltzTraP2 interpolated the bands from 529 k-points that symmetry leaves distinct, and misses further points near the edges by about 1 meV. The crystal's lattice planes lie up to 8.7 Å apart, so each k-point near a band edge was put on a line of 16 across the zone, at right angles to those planes. As a check, the sums were repeated with lines of half as many, and with a Fourier series that is smoother from one line to the next, each time with other random shifts. That changes the given tables of Seebeck coefficients and conductivities by 3% or less, with a coefficient's size taken as at least 86 μV/K and at most 500.", "The values without an axis are for grains of all orientations side by side. In so low a symmetry the axes are the conductivity's principal ones, which are found anew at each doping and temperature. It can conduct under 5% as well along the third as it does at best, so the coefficient there is of little use.", "The highest power factor is sought among the dopings of 10¹⁷ to 10²¹ per cm³ that give the coefficient the carriers' own sign, and leave the Fermi level within 0.5 eV of the gap. At 300, 600 and 900 K it is still rising at one of those limits.", "The remaining notes are on the crystal's structure and ground state.", "Another structure of this formula, one from the Materials Project in space group C2/m, lies 38 meV per atom below the crystal."]}, "run_times": {"this_property": ["r²SCAN+SOC single point with band energies, 3 runs (22 atoms, 45 k-points): from 7 s (bands at 5 k-points) to 35 s (bands at 162 k-points) on 16 vCPUs (Intel Xeon), summing to 75 s.", "r²SCAN+SOC single point with band energies, 2 runs (22 atoms, 45 k-points, bands at 172 k-points): 48 to 56 s each on 16 vCPUs (Intel Xeon).", "BoltzTraP2, band interpolation and Boltzmann transport, 3 runs (22 atoms, 16 bands): from 27 s (285 irreducible k-points) to 34 s (529 irreducible k-points) on 4 vCPUs (AMD EPYC), summing to 89 s.", "BoltzTraP2, band interpolation and search for valleys (22 atoms, 16 bands, 191 irreducible k-points): 3 s on 4 vCPUs (AMD EPYC).", "Together these used 54 vCPU-minutes."]}}